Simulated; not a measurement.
{"formula": "Mg2ScNpN4", "space_group": "P2/m", "property": "relaxed structure and formation energy", "method": {"name": "r²SCAN", "program": "dft", "known_error": "On compounds of Pa to Cm in our tests, with or without rVV10, it missed over 50 measured formation enthalpies by 0.07 to 0.08 eV per atom and 147 volumes by 2.2% on average."}, "notes": ["A learned potential took the relaxation's first steps, and DFT finished it. No distortion of lower symmetry was looked for, except any that an order of spins or orbitals brings, so the crystal may be unstable against one.", "The values with spin–orbit coupling rest on a further run, with no atom moved and the spins started along c. All the others leave it out. With Pa to Cm we haven't tested the coupling's effect on the formation energy against measurement, and it can differ much between functionals and between programs.", "The hull is built from a list of measured and predicted phases of these elements, in the same method. Most of those were relaxed by a learned potential and then loosely by DFT, which in a few left the potential's cell as it was.", "In our tests the cohesive energies of 22 transition metals missed by 0.4 eV per atom on average, and a compound carries its elements' errors in proportion.", "In our tests the cohesive energies of Th to Cm missed by up to 1 eV per atom.", "A label such as Mg1 counts that element's sites, in the structure's order.", "Our list of phases has no other structure of this formula, so none was compared.", "A partly filled 5f shell has several states in r²SCAN, and a calculation can end in one that is up to 0.1 eV per atom above the lowest, with another gap and another ranking of the magnetic orders.", "The moments on neptunium are the spins alone, without the orbital moment, which opposes the spin and is usually as large or larger. The real moments on neptunium, and their order, may be quite different, or they may vanish.", "Neptunium has no stable isotope, so this crystal is radioactive.", "With spin–orbit coupling a gap in r²SCAN is usually too narrow, so it needn't be nearer the real one than the gap without.", "r²SCAN can choose the wrong magnetic order, or give one to a crystal that really has none."], "caution": "Some of these results are doubtful; see the notes after them.", "values": {"formation_energy_eV_per_atom": -1.454, "energy_above_hull_meV_per_atom": 51, "cohesive_energy_eV_per_atom": 5.32, "band_gap_eV": 0.54, "gap_is_direct": false, "least_direct_gap_eV": 0.87, "density_g_per_cm3": 6.74, "volume_Å3_per_atom": 11.91, "magnetic_order": "ferromagnetic", "kind_of_order_is_decided_in_this_method": false, "net_moment_μB_per_formula_unit": 2.0, "formation_energy_with_spin_orbit_eV_per_atom": -1.472, "band_gap_with_spin_orbit_eV": 0.38, "dimensions_of_bonding": 3, "is_polar": false, "nearest_neighbours_Å": {"Np–N": 2.12, "Sc–N": 2.2, "Mg–N": 2.25}, "neighbours": {"Mg1": "6 N (4 at 2.31 and 2 at 2.33 Å) [MgN₆ octahedron]", "Mg2": "6 N (2 at 2.25 and 4 at 2.35 Å) [MgN₆ octahedron]", "Sc": "6 N (2 at 2.20 and 4 at 2.29 Å), 6 Mg (4 at 3.17 and 2 at 3.23 Å), 4 Np at 3.25 Å and 2 Sc at 3.31 Å [ScN₆ octahedron, angles 86 to 94°]", "Np": "6 N (2 at 2.12 and 4 at 2.32 Å), 6 Mg (4 at 3.17 and 2 at 3.23 Å), 4 Sc at 3.25 Å and 2 Np at 3.31 Å [NpN₆ octahedron]", "N1": "1 Np at 2.12 Å, 2 Sc at 2.29 Å and 3 Mg (1 at 2.33 and 2 at 2.35 Å)", "N2": "1 Sc at 2.20 Å, 3 Mg (1 at 2.25 and 2 at 2.31 Å) and 2 Np at 2.32 Å"}, "shortest_distances_of_other_pairs_Å": {"Mg–Mg": 3.25}, "lowest_mixture_of_other_formulas": [{"formula": "Mg3NpN4", "space_group": "I4/mmm", "share_of_atoms": 0.667, "formation_energy_eV_per_atom": -1.246, "structure_is_by_analogy": true}, {"formula": "ScN", "space_group": "Fm-3m", "share_of_atoms": 0.25, "formation_energy_eV_per_atom": -2.18, "structure_is_from": "the Materials Project"}, {"formula": "NpN", "space_group": "Fm-3m", "share_of_atoms": 0.083, "formation_energy_eV_per_atom": -1.555, "structure_is_from": "the Materials Project"}], "energy_above_that_mixture_meV_per_atom": 51}, "structure": {"cell": {"a": 5.418, "b": 3.311, "c": 5.583, "beta": 108.03}, "sites": [["Mg", "1a", 0, 0, 0], ["Mg", "1f", 0, 0.5, 0.5], ["Sc", "1e", 0.5, 0.5, 0], ["Np", "1g", 0.5, 0, 0.5], ["N", "2m", 0.2689, 0, 0.7455], ["N", "2n", 0.2527, 0.5, 0.2471]], "relaxed_in": "r²SCAN", "before_relaxation": {"source": "a calculated one from the Alexandria database", "space_group": "P2/m", "cell": {"a": 5.459, "b": 3.308, "c": 5.613, "beta": 108.58}, "sites": [["Mg", "1a", 0, 0, 0], ["Mg", "1f", 0, 0.5, 0.5], ["Sc", "1e", 0.5, 0.5, 0], ["Np", "1g", 0.5, 0, 0.5], ["N", "2m", 0.2684, 0, 0.7454], ["N", "2n", 0.2557, 0.5, 0.2503]]}}, "notes_on_the_results": {"notes": ["Through its 6 N, Mg1 shares edges with 6 Mg, 4 Sc and 2 Np, and corners with 6 Np. Through its 6 N, Mg2 shares edges with 6 Mg, 2 Sc and 4 Np, and corners with 6 Sc. Through its 6 N, Sc shares edges with 6 Mg, 2 Sc and 4 Np, and corners with 6 Mg. Through its 6 N, Np shares edges with 6 Mg, 4 Sc and 2 Np, and corners with 6 Mg.", "The formation energy is relative to hcp Mg, hcp Sc (ferromagnetic in r²SCAN, unlike the real metal; the moments lower that metal by about 40 meV per Sc atom), α-Np and N₂ molecules.", "The magnetic order is undecided, since the lowest states are too close to rank with confidence.", "The gap depends on the order: in r²SCAN and on the same k-points, another state, with opposed spins and no net moment, has a gap that is 0.11 eV wider.", "The band gap is indirect, from the zone-boundary point k = (0.5, 0, 0) to the zone-boundary point k = (0.5, 0.5, 0). Both edges of the gap belong to the majority spin. The least direct gap within one spin lies at a point near k = (0, 0.12, 0). r²SCAN puts the filled 5f levels of neptunium too high and the empty ones too low, so the real gap may be much wider than r²SCAN's. Here k is in the reciprocal axes of the conventional cell.", "A run with spin–orbit coupling can settle in several states, so it was started both afresh and from the saved density of a run without the coupling. The start from the density gives the values with the coupling, since it ended 10 meV per Np atom below the fresh start, which had a gap of 0.25 eV. These starts can't rule out a still lower state. Each run that read the density was on the DFT code, and its time includes a repeat of the run that saved it."]}, "run_times": {"relaxation_and_ground_state": ["The learned potential PET-OMat, first guess at the structure, which DFT may not use (8 atoms): 13 s on 4 vCPUs (AMD EPYC).", "r²SCAN single point, 12 runs (8 atoms): from 17 s (210 k-points, light settings) to 79 s (384 k-points, spin-polarised) on 4 vCPUs (Intel Xeon), summing to 8.7 min.", "r²SCAN single point, 23 runs (spin-polarised): from 13 s (16 atoms, 120 k-points, light settings) to 3.0 min (32 atoms, 60 k-points, light settings) on 16 vCPUs (Intel Xeon), summing to 19 min.", "r²SCAN relaxation (8 atoms, 210 k-points, spin-polarised, 8 steps): 62 s on 16 vCPUs (Intel Xeon).", "r²SCAN single point with band energies, 2 runs (8 atoms, 480 k-points, spin-polarised): 38 s (bands at 348 k-points) and 39 s (bands at 51 k-points) on 16 vCPUs (Intel Xeon).", "r²SCAN single point with band energies (8 atoms, 120 k-points, bands at 19 k-points, spin-polarised): 47 s on 4 vCPUs (Intel Xeon).", "r²SCAN+SOC single point with band energies, 2 runs (8 atoms, 120 k-points): 67 s (bands at 19 k-points) and 2.1 min (with a search for the band edges over many further k-points) on 16 vCPUs (Intel Xeon).", "r²SCAN+SOC single point with band energies, 2 runs (8 atoms, 120 k-points): 4.5 min (bands at 19 k-points) and 9.8 min (with a search for the band edges over many further k-points) on 4 vCPUs (Intel Xeon).", "Together these used 8.2 vCPU-hours."]}}